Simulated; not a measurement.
{"formula": "ScPtAg", "space_group": "Cmcm", "property": "Bader charges", "method": {"name": "r²SCAN, with Bader's analysis of the density", "program": "our DFT code", "known_error": "In our tests on over 100 crystals, our DFT code's and VASP's mean charges of an element differed by 0.01 e in the median, and by about 0.3 e at most, in perchlorates, where our DFT code's match a calculation with all the electrons."}, "notes": ["A Bader charge is not an oxidation state: in a salt it's usually smaller, and in an alloy it also counts how the atoms share the space.", "Our own script averages the atoms' charges, and gives any maximum of the density on a bond between two like atoms of a non-metal or metalloid to those atoms.", "Electrons between the atoms, as in an electride, count as an atom's unless the density has a maximum there.", "The values leave out spin–orbit coupling."], "structure": {"cell": {"a": 3.458, "b": 13.921, "c": 4.358}, "sites": [["Sc", "4c", 0, 0.0878, 0.25], ["Pt", "4c", 0, 0.429, 0.25], ["Ag", "4c", 0, 0.7603, 0.25]], "relaxed_in": "r²SCAN", "starting_structure": "a calculated one from the Alexandria database"}, "values": {"mean_charges_e": {"Sc": 1.67, "Pt": -1.39, "Ag": -0.27}, "mean_basin_volumes_Å3": {"Sc": 10.1, "Pt": 23.6, "Ag": 18.7}}, "ground_state": {"method": "r²SCAN", "program": "our DFT code", "energy_above_hull_meV_per_atom": 55, "magnetic_order": "none"}, "run_times": {"this_property": ["Our DFT code, r²SCAN single point with Bader charges (6 atoms, 900 k-points): 24 s on 4 vCPUs (AMD EPYC)."]}}